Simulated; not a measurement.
{"formula": "Ti6Al2C", "space_group": "Fm-3m", "property": "Raman spectrum", "method": {"name": "harmonic modes at Γ, from force constants by displacements in r²SCAN", "program": "The DFT code, with our own scripts for the modes and their symmetries", "known_error": "In our tests on 8 metals, half of 23 measured Raman lines were met within 2.1%, but three were 13 to 15% off."}, "notes": ["Only a few kinds of bond are examined in naming a mode's motion, so it may also stretch others.", "The lines' areas aren't calculated.", "Scattering by magnons is left out.", "The k-points can move a metal's low modes far: in our tests a denser mesh raised one by half in one metal, and made a large imaginary one real in another."], "caution": "Some of these results are doubtful; see the notes after them.", "structure": {"cell": {"a": 8.228}, "sites": [["Ti", "24e", 0.2549, 0, 0], ["Al", "8c", 0.25, 0.25, 0.25], ["C", "4a", 0, 0, 0]], "relaxed_in": "r²SCAN", "starting_structure": "a calculated one from the Alexandria database"}, "values": {"lines_allowed_by_symmetry": 4, "strongest_line_cm-1": null, "strongest_line_percent_of_area": null, "strongest_line_efficiency_1e-9_per_cm_per_sr": null, "total_efficiency_1e-9_per_cm_per_sr": null, "lines": [{"frequency_cm-1": 98, "symmetry": "T2g", "kinetic_energy_and_motion": "Ti 71%, Al 29%; bends Ti₆C groups"}, {"frequency_cm-1": 219, "symmetry": "Eg", "kinetic_energy_and_motion": "Ti 100%; stretches Ti–C antisymmetrically"}, {"frequency_cm-1": 246, "symmetry": "T2g", "kinetic_energy_and_motion": "Al 71%, Ti 29%"}, {"frequency_cm-1": 328, "symmetry": "A1g", "kinetic_energy_and_motion": "Ti 100%; stretches Ti–C symmetrically"}], "optical_modes_by_where_symmetry_allows_them": {"Raman": "A1g + Eg + 2T2g", "infrared": "3T1u", "neither Raman nor infrared": "T1g + T2u"}}, "ground_state": {"method": "r²SCAN", "program": "dft", "energy_above_hull_meV_per_atom": 48, "magnetic_order": "ferromagnetic"}, "notes_on_the_results": {"notes": ["In frozen waves, with the same functional and other k-points, the mode nearest to the one at 98 cm⁻¹ lies at 121, so that frequency is doubtful.", "In r²SCAN the crystal has no gap, so any laser would be in resonance.", "A separate calculation of its harmonic spectrum, by frozen waves, found no imaginary mode at its own wavevectors.", "The remaining notes are on the crystal's structure and ground state.", "DFT often gives a metal weak moments that the real one lacks, so this one's may not be real."]}, "run_times": {"this_property": ["r²SCAN finite-difference Γ-point phonons with their ground state (9 atoms, 9×9×9 k-mesh, spin-polarised): 2.3 min on 16 vCPUs (Intel Xeon)."]}}